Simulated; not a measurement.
{"material": "Os(0001) on Nb₂O₅(111) (B-type pentoxide structure)", "family": "metal films on oxides and halides", "design": {"metal": "Os(0001)", "substrate": "Nb2O5(111)"}, "interface": "Os(0001) on Nb₂O₅(111) (B-type pentoxide structure)", "metal_structure": "hcp", "model": "A clean film on a clean face, at 0 K. It is strained to a common cell with at least six of its atoms to a layer, and never to a smaller one or a multiple of that, even where the two lattices match, so it usually meets the face at many different sites. The work of adhesion is the work to part them, or twice the metal's surface energy if that is less. The contact angle follows from it by the Young–Dupré equation.", "method": "r²SCAN+rVV10 with PAW at 450 eV, in the DFT code. The learned potential PET-MAD searched for the face's reconstruction and the film's placing, and DFT relaxed the lowest that it found, with the ceramic's lower half held and the film's outer layers rigid. There is no dipole correction. Each material's crystal and surface energy, and an insulator's band edges, were calculated once beforehand, and aren't among this design's timed runs.", "check_against_measurements": {"summary": "The work of adhesion was compared with published wetting, mostly read at second hand (Harding 1970, Ogino 1973, Li 1992, Gladkikh 2015, and others). Nearly all is of liquid drops, whose works were divided by 0.78, the median ratio of the liquids' measured tensions to the calculated surface energies. On 46 pairs, changes were 0.73 J/m² off, against 0.84 for predicting none, but changes of substrate alone were no better than predicting none, and Fe, Co and Ni on silica came out about 1 J/m² too low. So the least change is supported only for a change of metal. A single contact angle, fitted to all pairs, does better, at 0.60. Pairs that reacted in the laboratory were left out, though some are allowed here, such as Ti on MgO. The angle was not scored, and the height and the barrier are unchecked. Three pairs that were found later, on Y₂O₃ and BaTiO₃, were missed by 0.4 to 0.6 J/m², and leave those figures nearly as they are. Only 16 of the listed crystals were compared, so the rest are unchecked, as are films of Sb, Bi and compounds.", "properties": {"work of adhesion": {"bar": "missed, with an error in a change of 0.73 J/m² where at most 0.45 was allowed, and 73% of signs right where 80% were needed", "least_change_taken_as_resolved": "0.8 J/m²"}}, "failed": {"a work of adhesion's change between two substrates": "an error in a change of 0.68 J/m², against a bar of 0.45 and 0.60 for predicting no change"}}, "warnings": ["A barrier below about 1 eV may be no barrier at all, since r²SCAN's Fermi level stops near its own conduction edge, which lies up to 0.8 eV below HSE06's.", "There is no Hubbard U, and no spin unless the metal is a magnet, so electrons that pass to the oxide's cations are poorly described."], "work_of_adhesion_J_per_m2": 1.58, "work_to_part_J_per_m2": 1.58, "work_to_part_before_sides_relax_J_per_m2": 2.41, "work_to_part_by_PET_MAD_J_per_m2": 1.05, "given_back_as_sides_relax_J_per_m2": {"film": 0.07, "ceramic": 0.76}, "contact_angle_degrees": 124, "metal_surface_energy_J_per_m2": 3.64, "ceramic_surface_energy_mean_of_both_faces_J_per_m2": 0.99, "first_layer_above_highest_ceramic_atom_angstrom": 1.93, "first_layer_to_nearest_ceramic_atom": {"Os–O": {"least_angstrom": 1.96, "mean_angstrom": 2.47, "film_atoms": 8, "film_atoms_near_the_least": 5, "near_means_within_angstrom": 0.35}, "Os–Nb": {"least_angstrom": 2.79, "mean_angstrom": 3.27, "film_atoms": 8, "film_atoms_near_the_least": 4, "near_means_within_angstrom": 0.35}}, "in_the_top_angstrom_of_a_cell_of_the_bare_face": "5 O and 2 Nb", "area_angstrom2": 50.4, "film_principal_strains": [0.0487, -0.0697], "angle_as_laid_between_film_shortest_in_plane_bond_and_face_shortest_repeat_degrees": 20.1, "k_mesh": [4, 4, 1], "electron_barrier_with_HSE06_edges_eV": 0.54, "ceramic_HSE06_gap_on_its_mesh_eV": 4.18, "barrier_range_over_the_middle_atoms_eV": 0.38, "barrier_definition": "The bulk's HSE06 conduction edge, lined up on the electrostatic potential at the slab's middle atoms, less the slab's r²SCAN+rVV10 Fermi level. The range is the span of those atoms' line-ups. That span is between single sites of a thin, relaxed slab, and isn't the mean's error. In 173 test designs the innermost atoms alone moved the mean by at most about 0.25 eV.", "bulk_HSE06_and_r2SCAN_edges_seconds_on_16_CPUs": 34, "crystals": ["Nb₂O₅ is indexed in C2/c, with a = 12.775 Å, b = 4.868 Å, c = 5.549 Å, β = 105.1°, as DFT relaxed it. It started from the Crystallography Open Database's entry 1528678, which PET-MAD relaxed first."], "structure_relaxed_by_PET_MAD": {"cell_angstrom": [[6.835, 0.0, 0.0], [-0.386, 7.371, 0.0], [0.0, 0.0, 28.723]], "elements": ["O", "O", "O", "O", "Nb", "Nb", "O", "O", "Nb", "Nb", "O", "O", "O", "O", "O", "O", "O", "O", "Nb", "Nb", "O", "O", "Nb", "Nb", "O", "O", "O", "O", "O", "O", "O", "O", "Nb", "Nb", "O", "O", "Nb", "Nb", "O", "O", "O", "O", "Os", "Os", "Os", "Os", "Os", "Os", "Os", "Os", "Os", "Os", "Os", "Os", "Os", "Os", "Os", "Os", "Os", "Os", "Os", "Os", "Os", "Os", "Os", "Os", "Os", "Os", "Os", "Os", "Os", "Os", "Os", "Os"], "positions_angstrom": [[2.577, 1.034, 5.5], [-0.003, 7.089, 5.932], [0.567, 2.934, 6.226], [4.447, 2.813, 6.386], [2.459, 2.632, 6.434], [2.106, 6.618, 6.453], [2.406, 4.895, 5.97], [5.759, 5.018, 7.196], [5.933, 3.211, 7.415], [5.808, 6.946, 7.417], [3.912, 7.046, 7.075], [1.11, 6.429, 7.998], [2.33, 2.026, 8.12], [6.578, 1.318, 8.31], [0.539, 3.811, 9.027], [4.784, 3.158, 9.089], [5.743, 6.174, 9.51], [2.858, 5.498, 9.834], [0.945, 5.501, 9.843], [1.108, 1.869, 9.9], [1.449, 0.139, 10.266], [4.326, 0.739, 10.394], [4.298, 6.368, 10.74], [4.442, 2.731, 10.784], [2.529, 2.731, 10.851], [6.47, 2.122, 11.14], [0.583, 5.058, 11.628], [4.86, 4.417, 11.692], [5.595, 6.909, 12.29], [2.987, 6.18, 12.383], [4.431, 1.943, 12.921], [1.522, 1.304, 13.345], [6.452, 1.24, 13.127], [6.242, 4.975, 13.213], [6.54, 3.251, 13.677], [2.418, 3.787, 14.419], [3.062, 2.011, 14.198], [2.751, 5.723, 14.087], [0.726, 5.859, 14.385], [4.692, 5.24, 14.464], [6.094, 0.656, 14.77], [3.058, 7.459, 14.781], [8.799, 11.41, 16.684], [11.306, 12.46, 16.639], [8.085, 8.827, 16.837], [10.608, 9.626, 16.769], [6.26, 10.608, 16.789], [7.028, 13.302, 16.649], [9.899, 7.0, 16.774], [12.464, 7.843, 16.725], [7.798, 10.351, 18.894], [10.321, 11.218, 18.83], [7.074, 7.46, 18.865], [9.596, 8.48, 18.906], [12.138, 9.351, 18.899], [5.974, 12.177, 18.824], [8.493, 13.018, 18.813], [11.394, 6.613, 18.836], [8.84, 11.522, 21.067], [11.355, 12.443, 21.067], [8.13, 8.757, 21.067], [10.645, 9.679, 21.067], [6.325, 10.6, 21.067], [7.034, 13.364, 21.067], [9.935, 6.914, 21.067], [12.45, 7.836, 21.067], [7.765, 10.293, 23.223], [10.28, 11.214, 23.223], [7.055, 7.529, 23.223], [9.57, 8.45, 23.223], [12.085, 9.372, 23.223], [5.96, 12.136, 23.223], [8.474, 13.057, 23.223], [11.375, 6.607, 23.223]]}, "structure_relaxed_by_DFT": {"cell_angstrom": [[6.835, 0.0, 0.0], [-0.386, 7.371, 0.0], [0.0, 0.0, 28.723]], "elements": ["O", "O", "O", "O", "Nb", "Nb", "O", "O", "Nb", "Nb", "O", "O", "O", "O", "O", "O", "O", "O", "Nb", "Nb", "O", "O", "Nb", "Nb", "O", "O", "O", "O", "O", "O", "O", "O", "Nb", "Nb", "O", "O", "Nb", "Nb", "O", "O", "O", "O", "Os", "Os", "Os", "Os", "Os", "Os", "Os", "Os", "Os", "Os", "Os", "Os", "Os", "Os", "Os", "Os", "Os", "Os", "Os", "Os", "Os", "Os", "Os", "Os", "Os", "Os", "Os", "Os", "Os", "Os", "Os", "Os"], "positions_angstrom": [[2.577, 1.034, 5.5], [-0.003, 7.089, 5.932], [0.567, 2.934, 6.226], [4.447, 2.813, 6.386], [2.459, 2.632, 6.434], [2.106, 6.618, 6.453], [2.406, 4.895, 5.97], [5.759, 5.018, 7.196], [5.933, 3.211, 7.415], [5.808, 6.946, 7.417], [3.912, 7.046, 7.075], [1.11, 6.429, 7.998], [2.33, 2.026, 8.12], [6.578, 1.318, 8.31], [0.539, 3.811, 9.027], [4.784, 3.158, 9.089], [5.743, 6.174, 9.51], [2.858, 5.498, 9.834], [0.945, 5.501, 9.843], [1.108, 1.869, 9.9], [1.449, 0.139, 10.266], [4.326, 0.739, 10.394], [4.297, 6.378, 10.755], [4.436, 2.741, 10.81], [2.519, 2.744, 10.838], [6.471, 2.138, 11.102], [0.593, 5.063, 11.61], [4.864, 4.415, 11.67], [5.612, 6.894, 12.253], [3.002, 6.22, 12.332], [4.418, 1.944, 12.858], [1.473, 1.289, 13.308], [6.423, 1.247, 13.103], [6.226, 4.994, 13.238], [6.525, 3.264, 13.699], [2.383, 3.842, 14.374], [3.006, 2.065, 14.167], [2.718, 5.766, 14.044], [0.708, 5.912, 14.352], [4.672, 5.255, 14.395], [6.066, 0.627, 14.725], [3.059, 7.481, 14.712], [8.784, 11.417, 16.62], [11.31, 12.454, 16.594], [8.12, 8.836, 16.715], [10.616, 9.666, 16.693], [6.257, 10.58, 16.68], [7.023, 13.337, 16.596], [9.935, 7.026, 16.7], [12.486, 7.893, 16.679], [7.794, 10.323, 18.774], [10.311, 11.228, 18.736], [7.101, 7.522, 18.772], [9.605, 8.483, 18.813], [12.131, 9.39, 18.8], [5.974, 12.161, 18.718], [8.493, 13.054, 18.722], [11.41, 6.63, 18.755], [8.838, 11.536, 20.932], [11.352, 12.458, 20.932], [8.128, 8.772, 20.932], [10.643, 9.694, 20.932], [6.322, 10.615, 20.932], [7.032, 13.379, 20.932], [9.933, 6.929, 20.932], [12.448, 7.851, 20.932], [7.763, 10.308, 23.087], [10.278, 11.229, 23.087], [7.053, 7.544, 23.087], [9.568, 8.465, 23.087], [12.083, 9.386, 23.087], [5.957, 12.151, 23.087], [8.472, 13.072, 23.087], [11.373, 6.622, 23.087]]}, "run_times": ["search of a film's placings with PET-MAD (74 atoms): 68 s on 16 vCPUs (AMD EPYC).", "r²SCAN+rVV10 relaxation of a slab, 5 runs (32 to 74 atoms): 41 to 400 s each on 16 vCPUs (AMD EPYC, Intel Xeon).", "r²SCAN+rVV10 levels of a slab (74 atoms): 42 s on 16 vCPUs (AMD EPYC)."]}